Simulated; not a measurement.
{"material": "amorphous SiO₂/largely crystalline HfO₂ with an oxide layer of 75% Tc and 25% Ba", "family": "dipole layers between amorphous silica and largely crystalline hafnia", "design": {"dopant": "Tc", "codopant": "Ba", "share": 25}, "added_cations_1e14_per_cm2": {"Ba": 1.81, "Tc": 5.44}, "method": "Learned potentials made this structure. NEP89 quenched the two films, and PET-MAD relaxed them, and then, with every mass set to 25 u, melted the middle of the stack at 5000 K, held it at 3200 K for 4.5 ps, cooled it to 1400 K in 9 ps and then to 100 K, and relaxed it. r²SCAN at 500 eV (PAW, Γ point, dipole correction) then relaxed it for up to 12 steps, towards 0.12 eV/Å. Atoms tagged 0 stayed where the potentials put them, and those tagged 2 moved as one body. The undoped stacks' and crystalline oxides' values were calculated beforehand in the DFT code, with the same PAW files. A threshold shift is the vacuum step of a blank, which is the same stack with a layer of HfO₂, less this stack's. In trials with Tc alone, no chain of bonds joined the silica to the hafnia in 8 of 11 cells. The shift of such a cell is that of two separate faces with the oxide between them, and not of a bonded gate stack.", "check_against_measurements": "This method missed its check: for six elements, differences between mean shifts were 0.32 V off, where 0.25 was allowed and predicting no change gives 0.44. That supports a large change's direction, and not its size. The other quantities are unchecked. No measured shift was compared for Ba. No measured shift was compared for Tc.", "limits": "There is no silicon channel, gate metal or fixed charge, and the layer was put at the interface by hand. The potentials have no explicit long-range electrostatics. PET-MAD's energies favour large dipoles more than r²SCAN's do, so it probably exaggerates differences between layers. The slab's free faces can set its gap. The melt's height is fixed by an assumed volume for each oxide, which the added thickness mostly repeats.", "note": "This is one small glass. Its step scatters from glass to glass by 0.6 to 1.2 V, depending on the layer, so only the mean of many is a prediction. A state's shares are as the DFT code divides it among the atoms, and another division would give other shares.", "zero_of_the_shifts": "The blank only adds HfO₂ to HfO₂, which should shift nothing, yet its vacuum step lies 0.26 ± 0.05 V from that of the stack with no layer, for an unknown cause. So the zero of these shifts is unsure by about that much, and those from the blank were mostly more negative than the measured ones.", "r2SCAN": {"vacuum_step_hafnia_less_silica_eV": -2.306, "slab_gap_eV": 0.878, "highest_filled_state_shares": {"O": 0.96, "Si": 0.04, "Hf": 0.0, "Tc": 0.0, "Ba": 0.0}, "lowest_empty_state_shares": {"O": 0.47, "Si": 0.0, "Hf": 0.03, "Tc": 0.5, "Ba": 0.0}, "threshold_shift_V": 1.016, "largest_force_left_eV_per_angstrom": 0.485, "dopants": {"Ba": {"effective_coordination_number": 8.41, "oxygen_bond_angstrom": 2.824, "share_of_its_oxygens_on_Si": 0.0, "share_of_its_oxygens_on_Hf": 0.5}, "Tc": {"effective_coordination_number": 3.99, "oxygen_bond_angstrom": 1.724, "share_of_its_oxygens_on_Si": 0.0, "share_of_its_oxygens_on_Hf": 0.36}}, "Si_O_Si_bridges": 48, "oxygens_on_one_Si": 0, "O_O_bonds": 0}, "structure_from_the_learned_potentials": {"cell_angstrom": [10.5, 10.5, 32.0], "elements": "O O O Si O Si Si Si Si O O O Si O O Si O O Si O Si O O Si O Si O Si O Si O O O O O Si O O Si O Si O O O O O O Si O O O O O O O Si O Si Si Si Si O Si O O O O O Si O O O O Hf O Hf Hf O O O O O O O O O Hf Hf O O O Hf O Hf O O O O Hf O Hf O O O Hf O Hf Hf O O O O Hf Hf Hf O Hf Hf O Hf O O O Hf Hf Hf O O O Hf O Hf O O O O O O O O Hf O O O O O O O O O O O O O O O Tc Tc O O Ba O O O O Tc O Tc O Tc Ba O Tc O O", "tags": "1010011110010111110000110000100011111101010100100001000111101011010101002212212212222111212111222221221121112122122111121111221212211121211112221111111111111111111111111111111", "positions_angstrom": [[2.947, 5.312, 10.255], [8.64, 5.703, 7.707], [2.191, 9.786, 9.328], [5.654, 4.928, 6.897], [6.681, 10.021, 9.006], [5.963, 0.94, 9.276], [0.637, 4.225, 12.015], [2.636, 6.311, 11.521], [1.65, 4.829, 9.387], [6.353, 4.644, 8.343], [8.553, 8.902, 7.588], [0.997, 2.724, 12.455], [1.719, 0.686, 8.688], [8.253, 0.932, 12.168], [7.828, 6.195, 12.017], [9.264, 10.282, 11.588], [4.611, 0.687, 10.143], [0.288, 0.221, 11.948], [2.967, 1.622, 6.118], [2.766, 3.223, 5.808], [8.082, 9.222, 9.086], [2.188, 3.916, 8.176], [7.909, 7.828, 9.908], [1.376, 1.393, 11.61], [8.873, 7.211, 5.559], [7.969, 4.474, 8.553], [9.904, 9.843, 5.547], [2.728, 4.519, 6.761], [9.642, 4.515, 12.49], [0.227, 0.651, 6.088], [0.451, 7.987, 6.929], [4.494, 1.259, 5.625], [7.276, 3.481, 12.242], [9.114, 10.147, 9.956], [8.358, 4.508, 10.095], [2.814, 8.328, 9.544], [1.379, 1.596, 9.982], [6.296, 8.198, 11.938], [8.563, 2.838, 6.166], [2.894, 1.164, 12.091], [8.208, 5.837, 6.136], [6.888, 1.913, 10.183], [2.876, 1.287, 7.713], [5.605, 1.398, 12.434], [8.455, 3.114, 7.779], [5.592, 3.574, 6.031], [1.639, 5.441, 12.473], [9.53, 8.482, 6.375], [0.432, 0.506, 7.704], [6.58, 5.996, 6.089], [1.726, 0.815, 5.426], [1.97, 7.62, 10.774], [4.114, 5.325, 7.022], [0.811, 6.047, 8.715], [7.326, 1.817, 5.75], [7.773, 7.728, 11.534], [4.239, 9.578, 12.31], [4.351, 0.594, 11.764], [4.731, 8.196, 11.647], [1.43, 6.865, 7.463], [7.018, 1.934, 11.812], [1.761, 5.754, 6.312], [8.246, 4.671, 11.706], [0.617, 4.153, 10.392], [8.563, 4.352, 5.48], [3.991, 6.856, 12.225], [5.712, 1.647, 7.864], [4.36, 8.279, 10.048], [5.797, 2.002, 6.293], [8.842, 8.8, 12.162], [2.737, 7.598, 8.093], [9.898, 2.016, 5.784], [8.228, 3.058, 24.76], [9.702, 10.057, 26.145], [4.347, 8.302, 22.777], [9.703, 3.058, 26.145], [1.864, 8.307, 25.042], [9.344, 6.387, 20.565], [0.497, 4.806, 26.512], [2.977, 6.557, 24.757], [0.795, 0.365, 18.12], [5.698, 6.559, 24.563], [8.556, 1.309, 26.573], [3.305, 4.808, 26.571], [8.226, 6.561, 24.761], [1.543, 1.322, 22.96], [5.404, 3.061, 22.383], [3.005, 8.339, 21.211], [0.497, 8.308, 26.515], [9.24, 6.363, 17.544], [5.697, 10.058, 24.564], [5.5, 10.07, 22.335], [4.27, 4.823, 22.867], [0.164, 6.575, 22.422], [0.451, 3.057, 24.557], [5.746, 1.307, 26.52], [2.98, 3.058, 24.757], [8.557, 8.31, 26.574], [4.451, 3.056, 26.147], [4.482, 1.304, 22.162], [7.115, 1.309, 25.049], [3.304, 1.308, 26.57], [9.538, 1.273, 22.819], [1.685, 8.365, 19.328], [7.116, 4.808, 25.047], [9.63, 8.401, 22.191], [5.436, 6.53, 22.497], [8.17, 1.37, 21.381], [0.448, 10.056, 24.558], [6.86, 4.78, 22.886], [0.449, 6.558, 24.558], [8.558, 4.81, 26.572], [0.338, 6.782, 19.034], [7.113, 8.309, 25.05], [1.866, 4.806, 25.042], [9.391, 3.021, 20.941], [2.871, 4.796, 21.368], [0.36, 10.229, 22.506], [9.574, 4.875, 22.656], [4.448, 10.057, 26.148], [1.429, 6.361, 20.811], [6.694, 1.95, 15.666], [1.562, 4.866, 22.957], [8.141, 4.671, 21.238], [1.865, 1.308, 25.041], [9.702, 6.558, 26.145], [1.704, 3.231, 20.946], [5.746, 4.807, 26.517], [4.236, 0.845, 16.429], [4.449, 6.556, 26.147], [5.701, 3.057, 24.563], [7.971, 8.122, 21.0], [6.905, 2.958, 21.001], [6.902, 8.181, 22.792], [3.304, 8.308, 26.569], [9.22, 3.626, 16.669], [0.497, 1.308, 26.513], [6.868, 1.29, 22.95], [6.796, 6.388, 20.941], [7.185, 10.061, 21.024], [0.364, 3.032, 22.402], [2.976, 10.058, 24.758], [8.225, 10.059, 24.761], [5.745, 8.308, 26.522], [4.001, 6.567, 20.867], [4.391, 3.712, 20.62], [3.176, 5.084, 17.366], [6.027, 0.179, 18.408], [4.76, 8.243, 17.595], [2.537, 7.47, 14.685], [9.823, 0.17, 20.564], [9.712, 8.574, 19.163], [7.122, 8.114, 19.003], [10.315, 7.07, 14.657], [1.685, 10.154, 20.873], [0.638, 4.756, 18.553], [6.233, 9.087, 17.824], [8.356, 4.884, 17.361], [0.843, 9.408, 15.662], [1.209, 7.006, 17.172], [3.679, 1.457, 19.515], [2.056, 2.592, 17.452], [1.1, 4.458, 15.664], [5.209, 3.066, 17.822], [6.958, 5.21, 16.456], [5.135, 2.288, 16.235], [4.395, 9.601, 20.639], [0.515, 9.862, 19.395], [7.094, 9.121, 16.384], [1.099, 7.748, 15.518], [5.295, 5.596, 18.698], [7.828, 4.513, 18.984], [1.708, 4.232, 17.21], [1.614, 8.314, 22.822], [4.334, 3.322, 15.161]]}, "structure_after_r2SCAN": {"cell_angstrom": [10.5, 10.5, 32.0], "elements": "O O O Si O Si Si Si Si O O O Si O O Si O O Si O Si O O Si O Si O Si O Si O O O O O Si O O Si O Si O O O O O O Si O O O O O O O Si O Si Si Si Si O Si O O O O O Si O O O O Hf O Hf Hf O O O O O O O O O Hf Hf O O O Hf O Hf O O O O Hf O Hf O O O Hf O Hf Hf O O O O Hf Hf Hf O Hf Hf O Hf O O O Hf Hf Hf O O O Hf O Hf O O O O O O O O Hf O O O O O O O O O O O O O O O Tc Tc O O Ba O O O O Tc O Tc O Tc Ba O Tc O O", "tags": "1010011110010111110000110000100011111101010100100001000111101011010101002212212212222111212111222221221121112122122111121111221212211121211112221111111111111111111111111111111", "positions_angstrom": [[2.935, 5.319, 10.268], [8.64, 5.703, 7.707], [2.184, 9.788, 9.338], [5.654, 4.928, 6.897], [6.681, 10.021, 9.006], [5.956, 0.936, 9.27], [0.621, 4.217, 11.999], [2.611, 6.32, 11.527], [1.65, 4.83, 9.383], [6.353, 4.644, 8.343], [8.553, 8.902, 7.588], [0.991, 2.722, 12.451], [1.719, 0.686, 8.688], [8.237, 0.931, 12.16], [7.811, 6.192, 12.009], [9.251, 10.288, 11.578], [4.605, 0.669, 10.138], [0.274, 0.22, 11.949], [2.967, 1.622, 6.118], [2.766, 3.223, 5.808], [8.082, 9.222, 9.086], [2.188, 3.916, 8.176], [7.9, 7.831, 9.91], [1.366, 1.389, 11.603], [8.873, 7.211, 5.559], [7.969, 4.474, 8.553], [9.904, 9.843, 5.547], [2.728, 4.519, 6.761], [9.628, 4.51, 12.484], [0.227, 0.651, 6.088], [0.451, 7.987, 6.929], [4.494, 1.259, 5.625], [7.265, 3.477, 12.248], [9.114, 10.148, 9.954], [8.358, 4.496, 10.096], [2.801, 8.326, 9.54], [1.371, 1.597, 9.982], [6.281, 8.187, 11.943], [8.563, 2.838, 6.166], [2.882, 1.154, 12.088], [8.208, 5.837, 6.136], [6.868, 1.915, 10.184], [2.876, 1.287, 7.713], [5.593, 1.392, 12.433], [8.455, 3.114, 7.779], [5.592, 3.574, 6.031], [1.621, 5.43, 12.472], [9.53, 8.482, 6.375], [0.432, 0.506, 7.704], [6.58, 5.996, 6.089], [1.726, 0.815, 5.426], [1.95, 7.621, 10.766], [4.114, 5.325, 7.022], [0.811, 6.047, 8.715], [7.326, 1.817, 5.75], [7.759, 7.726, 11.529], [4.238, 9.582, 12.325], [4.341, 0.591, 11.751], [4.715, 8.197, 11.654], [1.43, 6.865, 7.463], [7.003, 1.934, 11.804], [1.761, 5.754, 6.312], [8.233, 4.667, 11.698], [0.61, 4.151, 10.382], [8.563, 4.352, 5.48], [3.957, 6.873, 12.254], [5.712, 1.647, 7.864], [4.343, 8.274, 10.062], [5.797, 2.002, 6.293], [8.827, 8.806, 12.16], [2.737, 7.598, 8.093], [9.898, 2.016, 5.784], [7.805, 3.334, 24.196], [9.279, 10.333, 25.581], [3.934, 8.574, 22.23], [9.28, 3.333, 25.581], [1.441, 8.583, 24.478], [9.003, 6.776, 19.921], [0.074, 5.081, 25.948], [2.554, 6.833, 24.193], [0.669, 0.741, 17.648], [5.275, 6.835, 23.999], [8.133, 1.584, 26.009], [2.882, 5.083, 26.007], [7.803, 6.836, 24.197], [1.118, 1.576, 22.394], [4.98, 3.367, 21.82], [2.611, 8.612, 20.67], [0.074, 8.584, 25.951], [9.061, 6.338, 17.088], [5.274, 10.333, 24.0], [5.058, 10.374, 21.815], [3.831, 5.105, 22.293], [-0.225, 6.848, 21.855], [0.028, 3.332, 23.993], [5.323, 1.583, 25.956], [2.557, 3.333, 24.192], [8.134, 8.585, 26.01], [4.028, 3.332, 25.583], [4.049, 1.615, 21.641], [6.692, 1.584, 24.485], [2.881, 1.584, 26.006], [9.126, 1.491, 22.119], [1.344, 8.637, 18.812], [6.693, 5.084, 24.483], [9.236, 8.706, 21.618], [5.014, 6.797, 21.929], [7.689, 1.666, 20.761], [0.025, 10.332, 23.994], [6.437, 5.075, 22.301], [0.026, 6.834, 23.994], [8.135, 5.086, 26.008], [0.092, 6.993, 18.432], [6.69, 8.585, 24.486], [1.444, 5.082, 24.478], [8.968, 3.307, 20.358], [2.455, 5.065, 20.772], [-0.042, 10.481, 21.965], [9.148, 5.191, 22.031], [4.025, 10.333, 25.584], [1.062, 6.658, 20.291], [6.589, 2.262, 15.359], [1.138, 5.136, 22.381], [7.709, 4.968, 20.64], [1.442, 1.584, 24.477], [9.279, 6.834, 25.58], [1.3, 3.467, 20.41], [5.323, 5.082, 25.953], [4.283, 0.895, 16.232], [4.026, 6.832, 25.583], [5.278, 3.332, 23.999], [7.539, 8.403, 20.524], [6.482, 3.264, 20.433], [6.481, 8.418, 22.277], [2.881, 8.583, 26.005], [8.944, 3.577, 16.476], [0.074, 1.584, 25.948], [6.456, 1.616, 22.375], [6.385, 6.697, 20.343], [6.77, 10.313, 20.589], [-0.056, 3.307, 21.82], [2.553, 10.334, 24.194], [7.802, 10.334, 24.197], [5.322, 8.583, 25.958], [3.612, 6.864, 20.277], [3.991, 4.019, 20.028], [3.091, 5.473, 16.146], [5.982, 0.725, 18.238], [4.562, 8.805, 17.362], [1.668, 8.012, 13.852], [9.299, 0.356, 19.754], [9.636, 8.93, 17.952], [7.062, 8.656, 18.468], [9.594, 7.112, 14.368], [1.217, 10.432, 20.28], [0.973, 5.154, 18.058], [6.023, 9.7, 17.45], [8.054, 4.94, 16.871], [-0.124, 9.629, 15.187], [0.926, 7.312, 16.541], [3.252, 1.772, 18.942], [1.989, 3.001, 16.678], [0.599, 4.766, 15.113], [4.825, 3.46, 17.196], [6.806, 5.31, 15.79], [4.961, 2.432, 15.769], [3.956, 9.926, 20.123], [0.111, 10.133, 18.759], [6.776, 9.807, 15.961], [0.382, 8.04, 14.941], [4.893, 6.023, 18.022], [7.32, 4.8, 18.461], [1.627, 4.637, 16.434], [1.207, 8.606, 22.269], [4.101, 3.112, 14.49]]}, "run_times": ["melt and quench of 2 cells with the learned potential PET-MAD, 64 runs (175 atoms): 2,248 to 10,662 s each on 4 vCPUs (AMD EPYC, Intel Xeon).", "r²SCAN relaxation, 127 runs (175 atoms): 218 to 2,602 s each on 16 vCPUs (AMD EPYC, Intel Xeon).", "HSE06 single point, 2 runs (175 atoms): 895 to 1,028 s each on 16 vCPUs (AMD EPYC)."]}